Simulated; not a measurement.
{"formula": "Ca2LaZn3", "space_group": "P4/mmm", "property": "relaxed structure and formation energy", "method": {"name": "r²SCAN", "program": "dft", "known_error": "On alloys and other crystals with few anions or none in our tests, it missed measured formation enthalpies by 0.05 eV per atom and volumes by 1.5% on average. Its competing phases and elements may have used any of our builds. Put on one zero, their energies agreed within 0.13 meV per atom in nine of ten, but about one magnetic run in fifty ended in another state."}, "notes": ["A learned potential took the relaxation's first steps, and DFT finished it. No distortion of lower symmetry was looked for, except any that an order of spins or orbitals brings, so the crystal may be unstable against one.", "The hull is built from a list of measured and predicted phases of these elements, in the same method. Most of those were relaxed by a learned potential and then loosely by DFT, which in a few left the potential's cell as it was.", "The states at the Fermi level are averaged over about 0.1 eV.", "A label such as Zn1 counts that element's sites, in the structure's order.", "The formation energy is relative to fcc Ca, double hcp La and hcp Zn.", "Our list of phases has no other structure of this formula, so none was compared."], "caution": "Some of these results are doubtful; see the notes after them.", "values": {"formation_energy_eV_per_atom": -0.265, "energy_above_hull_meV_per_atom": 34, "cohesive_energy_eV_per_atom": 2.35, "band_gap_eV": 0.0, "states_at_fermi_level_per_eV_per_atom": 0.74, "unenhanced_sommerfeld_coefficient_mJ_per_K2_per_mol_of_atoms": 1.75, "density_g_per_cm3": 4.57, "volume_Å3_per_atom": 25.16, "magnetic_order": "ferromagnetic", "kind_of_order_is_decided_in_this_method": false, "net_moment_μB_per_formula_unit": 0.21, "dimensions_of_bonding": 3, "is_polar": false, "nearest_neighbours_Å": {"Ca–Zn": 3.17, "La–Zn": 3.25}, "neighbours": {"Ca": "8 Zn (4 at 3.17 and 4 at 3.18 Å), 5 Ca (1 at 3.66 and 4 at 3.67 Å) and 1 La at 3.77 Å", "La": "8 Zn at 3.25 Å, 4 La at 3.67 Å and 2 Ca at 3.77 Å", "Zn1": "8 Ca at 3.18 Å [cube]", "Zn2": "4 Ca at 3.17 Å and 4 La at 3.25 Å"}, "shortest_distances_of_other_pairs_Å": {"Zn–Zn": 3.65}, "lowest_mixture_of_other_formulas": [{"formula": "CaLaZn2", "space_group": "Fm-3m", "share_of_atoms": 0.667, "formation_energy_eV_per_atom": -0.322, "structure_is_from": "the Materials Project"}, {"formula": "CaZn", "space_group": "Pnma", "share_of_atoms": 0.333, "formation_energy_eV_per_atom": -0.252, "structure_is_by_analogy": true}], "energy_above_that_mixture_meV_per_atom": 34}, "structure": {"cell": {"a": 3.671, "c": 11.201}, "sites": [["Ca", "2g", 0, 0, 0.3367], ["La", "1a", 0, 0, 0], ["Zn", "1d", 0.5, 0.5, 0.5], ["Zn", "2h", 0.5, 0.5, 0.1739]], "relaxed_in": "r²SCAN", "before_relaxation": {"source": "a calculated one from the Alexandria database", "space_group": "P4/mmm", "cell": {"a": 3.701, "c": 11.191}, "sites": [["Ca", "2g", 0, 0, 0.3367], ["La", "1a", 0, 0, 0], ["Zn", "1d", 0.5, 0.5, 0.5], ["Zn", "2h", 0.5, 0.5, 0.1709]]}}, "notes_on_the_results": {"notes": ["The magnetic order is undecided, since a rougher run with opposed spins, which are slight within the atomic spheres, ended near or below parallel spins and wasn't followed up. DFT often gives a metal weak moments that the real one lacks, so this one's may not be real."]}, "run_times": {"relaxation_and_ground_state": ["The learned potential PET-MAD, first guess at the structure, which DFT may not use (6 atoms): 13 s on 4 vCPUs (Intel Xeon).", "r²SCAN single point, 11 runs: from 8 s (6 atoms, 196 k-points, light settings) to 34 s (6 atoms, 588 k-points, spin-polarised) on 4 vCPUs (Intel Xeon), summing to 3.5 min.", "r²SCAN relaxation (6 atoms, 256 k-points, spin-polarised, 4 steps): 7 s on 16 vCPUs (AMD EPYC).", "r²SCAN single point with band energies (6 atoms, 588 k-points, bands at 149 k-points, spin-polarised): 14 s on 16 vCPUs (Intel Xeon).", "Together these used 21 vCPU-minutes."]}}